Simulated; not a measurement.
{"material": "amorphous Hf₅₁Zr₃₉Ti₁₀ oxide", "family": "amorphous high-κ oxides", "design": {"base": "Hf", "second": "Zr", "second_percent": 39, "third": "Ti", "third_percent": 10, "fourth": null, "fourth_percent": 0, "nitrogen": 0}, "nominal_atomic_percent": {"Hf": 17.0, "O": 66.67, "Ti": 3.33, "Zr": 13.0}, "method": "One cell of this glass, which learned potentials quenched from the melt and DFT then relaxed. One cell's values scatter about the glass's. Springs kept the hot anions from pairing. So fast a quench leaves more disorder than a real glass has, and the composition may really crystallise or unmix. VASP then calculated the cells in r²SCAN+rVV10 at one k-point, without spin. A cell counts as relaxed if no force is over 0.15 eV/Å. A learned potential proposes how the ions follow a strain or a field, and directions in which it slides are pinned. That can leave one cell's modulus a fifth too high. The moduli are Voigt's averages, an upper bound. Neighbours are counted within 1.32 times the cation's usual distance to its three nearest anions, and their means are over the cations. The mean bond length averages each kind of bond's median. The formation energy is from the elements' crystals and molecules, whose runs had their own cutoff and k-meshes, with no correction. The electrons' responses are plain r²SCAN's. The spectrum is of independent electrons on a finer mesh, with the empty bands raised by HSE06's shift. Tauc's line is fitted where α is 30,000 to 200,000 per cm, and no gap is given where it ends well below the cells' lowest transitions. The index is at 633 nm, from ε∞ in a finite field, with that spectrum's dispersion.", "check_against_measurements": {"summary": "Against measurements on dense films and bulk glasses of oxides and oxynitrides, this method's mean error, and its root-mean-square error in a change, were: density 1% low and 5% (45 cases); Young's modulus 18% low and 21% (29 cases); index 1% high and 3% (34 cases); dielectric constant κ 3% low and 37% (76 cases); Tauc gap 13% low and 23% (31 cases, and 1 with no value). Over amorphous materials of all sorts, they were 1% high and 2% for 50 bond lengths, and 1% high and 13% for 53 coordination numbers. No formation energy or thermal conductivity was compared.", "properties": {"density": {"bar": "met", "least_change_taken_as_resolved": "12%"}, "Young's modulus": {"bar": "missed, with an error in a change of 21% (23% among films), against a bar of 11% and 64% for predicting no change", "least_change_taken_as_resolved": "26%"}, "refractive index": {"bar": "missed, with an error in a change of 4.1% among films, against a bar of 3.5% and 19% for predicting no change", "least_change_taken_as_resolved": "7%"}, "dielectric constant κ": {"bar": "missed, with an error in a change of 37% (45% among films), against a bar of 15% and 90% for predicting no change", "least_change_taken_as_resolved": "57%"}, "Tauc gap": {"bar": "missed, with an error in a change of 23%, against a bar of 9% and 39% for predicting no change", "least_change_taken_as_resolved": "26%"}, "mean bond length": {"bar": "missed, with an error in a change of 2.7% among films, against a bar of 2% and 22% for predicting no change", "least_change_taken_as_resolved": "4%"}, "mean coordination number": {"bar": "missed, with an error in a change of 13% (15% among films), against a bar of 10% and 69% for predicting no change", "least_change_taken_as_resolved": "17%"}}}, "known_limit": "In the comparison with measurements, five of nine films with much La or Zr had a calculated κ of 1.6 to 1.8 times the measured one, though two of LaLuO₃ had a third too little. So a rise in κ that comes from adding either may not be real.", "atoms_in_the_cell": {"Hf": 17, "O": 68, "Ti": 4, "Zr": 13}, "density_g_per_cm3": 7.067, "youngs_modulus_gpa": 142.848, "mean_coordination": 6.235, "mean_bond_length_angstrom": 2.102, "formation_energy_ev_per_atom": -3.641, "bulk_modulus_gpa": 124.421, "shear_modulus_gpa": 54.578, "failures": [], "structure_from_the_learned_potential": {"cubic_cell_side_angstrom": 10.903, "positions_angstrom": {"Hf": [[2.806, 7.988, 6.842], [0.219, 5.904, 7.273], [9.119, 3.746, 1.903], [1.998, 10.402, 9.277], [4.144, 9.59, 4.443], [2.879, 1.857, 4.629], [10.43, 6.672, 3.145], [1.679, 2.838, 7.541], [0.538, 0.017, 6.235], [9.049, 10.001, 8.897], [8.021, 6.43, 5.982], [1.372, 10.198, 2.988], [6.986, 0.548, 0.188], [5.494, 5.655, 7.954], [8.491, 6.547, 9.311], [6.135, 5.868, 3.15], [0.989, 1.874, 1.149]], "O": [[10.327, 2.974, 0.418], [7.348, 9.958, 7.782], [1.861, 0.724, 10.783], [10.742, 10.357, 4.331], [1.006, 1.06, 8.08], [1.233, 6.895, 5.903], [4.524, 0.802, 4.244], [7.602, 2.772, 0.37], [3.622, 3.759, 4.666], [3.651, 8.666, 8.784], [6.031, 9.706, 10.42], [4.869, 4.388, 0.986], [7.526, 5.084, 8.048], [8.697, 0.504, 10.141], [9.304, 8.045, 2.013], [3.127, 7.86, 4.751], [3.868, 6.154, 6.613], [6.696, 2.039, 5.106], [9.345, 1.788, 5.234], [2.303, 10.607, 4.848], [0.988, 1.955, 5.57], [7.979, 10.609, 4.508], [10.537, 6.778, 10.13], [5.637, 3.659, 3.258], [9.235, 7.515, 4.596], [9.408, 7.08, 7.584], [8.215, 2.232, 7.749], [10.577, 2.56, 2.991], [9.015, 4.745, 10.046], [3.084, 3.091, 8.975], [8.647, 8.462, 10.177], [2.082, 1.289, 2.784], [10.311, 5.458, 1.489], [10.893, 9.764, 9.64], [9.583, 4.912, 6.261], [6.561, 7.158, 7.116], [5.667, 1.444, 1.569], [5.867, 9.669, 3.447], [7.989, 2.2, 2.802], [9.652, 10.643, 7.034], [6.628, 7.539, 1.856], [1.89, 3.576, 0.482], [5.577, 3.899, 9.352], [1.678, 7.006, 8.403], [0.664, 4.38, 8.63], [1.843, 8.71, 10.785], [6.795, 4.989, 5.027], [5.298, 3.824, 6.91], [3.298, 2.02, 6.636], [7.385, 4.855, 1.886], [3.174, 9.288, 2.589], [5.735, 0.742, 6.992], [9.554, 4.828, 3.707], [0.835, 8.229, 2.249], [6.197, 1.446, 9.493], [1.571, 9.573, 7.275], [4.209, 7.58, 0.533], [3.962, 5.964, 9.282], [2.154, 6.041, 0.282], [4.145, 6.174, 3.159], [1.225, 4.364, 6.043], [6.798, 7.318, 4.382], [4.467, 9.264, 6.43], [10.803, 0.079, 1.779], [1.497, 5.998, 3.297], [3.839, 0.34, 8.798], [7.862, 10.611, 2.01], [6.485, 6.776, 9.852]], "Ti": [[5.686, 3.518, 5.133], [6.177, 3.31, 1.543], [5.944, 7.965, 0.213], [2.749, 7.366, 9.85]], "Zr": [[0.251, 4.799, 10.671], [2.777, 5.672, 4.886], [4.782, 2.169, 8.188], [9.436, 0.764, 3.284], [7.808, 8.722, 3.301], [10.347, 3.476, 5.016], [6.388, 0.785, 3.404], [10.595, 8.461, 0.29], [7.622, 3.348, 9.243], [2.777, 7.316, 2.074], [3.554, 4.408, 10.473], [5.333, 9.991, 8.148], [7.808, 0.778, 6.474]]}}, "structure_relaxed_by_dft": {"cubic_cell_side_angstrom": 10.892, "positions_angstrom": {"Hf": [[2.805, 7.985, 6.827], [0.22, 5.912, 7.268], [9.099, 3.755, 1.87], [1.993, 10.395, 9.271], [4.143, 9.588, 4.431], [2.874, 1.848, 4.63], [10.413, 6.661, 3.14], [1.667, 2.838, 7.532], [0.547, 0.016, 6.225], [9.046, 9.985, 8.871], [8.008, 6.428, 5.989], [1.368, 10.184, 2.978], [6.982, 0.529, 0.184], [5.479, 5.642, 7.951], [8.471, 6.54, 9.307], [6.128, 5.859, 3.155], [0.991, 1.886, 1.157]], "O": [[10.325, 2.967, 0.4], [7.344, 9.952, 7.766], [1.858, 0.73, 10.775], [10.731, 10.36, 4.314], [1.003, 1.051, 8.062], [1.226, 6.903, 5.89], [4.517, 0.8, 4.232], [7.601, 2.767, 0.379], [3.616, 3.745, 4.667], [3.67, 8.632, 8.765], [6.035, 9.685, 10.407], [4.859, 4.392, 1.006], [7.53, 5.077, 8.032], [8.687, 0.506, 10.115], [9.29, 8.035, 2.014], [3.126, 7.844, 4.737], [3.868, 6.142, 6.612], [6.69, 2.041, 5.102], [9.339, 1.798, 5.216], [2.299, 10.589, 4.847], [0.987, 1.961, 5.565], [7.973, 10.608, 4.502], [10.519, 6.766, 10.1], [5.642, 3.648, 3.259], [9.227, 7.504, 4.597], [9.397, 7.082, 7.576], [8.226, 2.23, 7.743], [10.57, 2.566, 2.965], [8.983, 4.742, 10.073], [3.066, 3.086, 8.966], [8.634, 8.454, 10.161], [2.078, 1.283, 2.788], [10.309, 5.458, 1.484], [10.883, 9.755, 9.622], [9.577, 4.926, 6.235], [6.556, 7.166, 7.153], [5.666, 1.438, 1.564], [5.872, 9.666, 3.443], [7.981, 2.216, 2.797], [9.644, 10.623, 7.009], [6.617, 7.525, 1.871], [1.897, 3.58, 0.503], [5.568, 3.896, 9.351], [1.684, 6.988, 8.386], [0.646, 4.368, 8.618], [1.842, 8.709, 10.755], [6.768, 4.996, 5.035], [5.295, 3.815, 6.91], [3.292, 2.009, 6.631], [7.37, 4.859, 1.886], [3.175, 9.273, 2.586], [5.733, 0.744, 6.988], [9.511, 4.829, 3.689], [0.835, 8.214, 2.241], [6.192, 1.451, 9.492], [1.575, 9.561, 7.274], [4.204, 7.572, 0.534], [3.952, 5.951, 9.275], [2.154, 6.04, 0.286], [4.142, 6.154, 3.165], [1.231, 4.374, 6.043], [6.783, 7.315, 4.398], [4.453, 9.262, 6.411], [10.794, 0.072, 1.761], [1.488, 5.984, 3.3], [3.834, 0.324, 8.787], [7.865, 10.62, 2.005], [6.472, 6.746, 9.867]], "Ti": [[5.672, 3.514, 5.138], [6.169, 3.3, 1.54], [5.938, 7.948, 0.226], [2.756, 7.362, 9.83]], "Zr": [[0.254, 4.795, 10.653], [2.769, 5.662, 4.886], [4.766, 2.153, 8.181], [9.427, 0.767, 3.264], [7.804, 8.713, 3.315], [10.338, 3.486, 4.991], [6.381, 0.798, 3.401], [10.583, 8.453, 0.285], [7.616, 3.337, 9.239], [2.777, 7.296, 2.079], [3.556, 4.394, 10.469], [5.334, 9.964, 8.133], [7.811, 0.781, 6.46]]}}, "run_times": ["melt and quench on the learned potential PET-MAD-S 1.6 (with VASP's single points, to correct its pressure), 6 runs (99 to 102 atoms): 6,992 to 10,559 s each on 4 vCPUs (AMD EPYC).", "r²SCAN+rVV10 relaxation in VASP, 6 runs (99 to 102 atoms): 496 to 1,968 s each on 16 vCPUs (AMD EPYC, Intel Xeon).", "r²SCAN response to a field in VASP, 4 runs (99 to 102 atoms): 1,335 to 2,331 s each on 16 vCPUs (AMD EPYC).", "r²SCAN+rVV10 force constants in VASP, 4 runs (99 to 102 atoms): 748 to 1,079 s each on 16 vCPUs (AMD EPYC, Intel Xeon).", "r²SCAN+rVV10 elastic constants in VASP, 6 runs (99 to 102 atoms): 990 to 3,731 s each on 16 vCPUs (AMD EPYC).", "HSE06 levels in VASP, 4 runs (99 to 102 atoms): 290 to 341 s each on 16 vCPUs (AMD EPYC, Intel Xeon).", "r²SCAN optical spectrum in VASP, 4 runs (99 to 102 atoms): 870 to 1,063 s each on 16 vCPUs (AMD EPYC)."]}